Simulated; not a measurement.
{"formula": "Li2NpO4", "space_group": "Pnma", "property": "Mössbauer parameters", "of": {"nucleus": "237Np"}, "method": {"name": "r²SCAN", "program": "dft", "known_error": "In our tests its isomer shifts missed 6 measured ones by 6 mm/s on average, of a range of 92."}, "notes": ["The parameters are for atoms at rest. They are calculated with harder PAW data than usual. Velocities are for the γ ray of 59.54 keV. They are calculated without the U, on the structure and in the magnetic order that r²SCAN+U gave. The coupling is eQVzz, for the ground level's tabulated quadrupole moment Q of +3886 mb (Stone, IAEA, INDC(NDS)-0833, 2021).", "The isomer shift is against NpAl₂, from the density at the nucleus by a straight line that is fitted to the measured shifts of 6 sites. So few sites, of which only one is in a metal, make the known error itself unsure. The one of Np(VI) was missed by 16 mm/s when it was left out of the fit. We haven't compared this nucleus's calculated couplings with measured ones.", "Spin–orbit coupling is left out, which can move the gradients at and beside Np. In our tests it moved some heavy elements' by next to nothing, and Bi's in Bi₂Se₃ by over half.", "The gradients are those of the magnetic state, whose order, uneven filling of the orbitals or slight distortion can give a site a gradient or an asymmetry that the structure's symmetry forbids.", "The line was fitted to shifts from −57 to +35 mm/s, so one outside that range may be further off.", "The remaining notes are on the crystal's structure and ground state.", "The ground state's moments on neptunium are the spins alone, without the orbital moments that spin–orbit coupling brings. The real moments on neptunium, and their order, may be quite different, or they may vanish.", "With spin–orbit coupling a gap in r²SCAN+U is usually too narrow, so it needn't be nearer the real one than the gap without.", "r²SCAN+U can choose the wrong magnetic order, or give one to a crystal that really has none."], "caution": "The crystal's structure or ground state is in some doubt; see the notes after the results.", "values": {"sites": {"Np": {"isomer_shift_mm_per_s": -60, "quadrupole_coupling_mm_per_s": null}}}, "structure": {"cell": {"a": 10.422, "b": 6.024, "c": 5.097}, "sites": [["Li", "4a", 0, 0, 0], ["Li", "4c", 0.0756, 0.25, 0.4586], ["Np", "4c", 0.2609, 0.25, 0.0121], ["O", "4c", 0.1029, 0.25, 0.8244], ["O", "4c", 0.4117, 0.25, 0.2163], ["O", "8d", 0.1633, 0.0127, 0.2647]], "relaxed_in": "r²SCAN+U (U = 1 eV on Np)", "starting_structure": "a guess, made by putting other elements into another crystal's structure, and relaxing or resizing it with learned potentials"}, "ground_state": {"method": "r²SCAN+U", "program": "dft", "energy_above_hull_meV_per_atom": 0, "magnetic_order": "antiferromagnetic"}, "notes_on_the_results": {"notes": ["At Np the calculation gives a quadrupole coupling eQVzz of +110.14 mm/s, from Vzz = +56.3 towards a neighbouring O and η = 0.12, with Vzz in 10²¹ V/m².", "No quadrupole coupling is given as a value, since the f shell may be partly filled, and this calculation can't be relied on for which of its orbitals are filled.", "No hyperfine field is given, since at Np it usually comes mostly from the 5f electrons' orbital moment, which needs spin–orbit coupling.", "The remaining notes are on the crystal's structure and ground state.", "The electrons with a U may settle in several states, and this is the lowest that a search found in this cell."]}, "run_times": {"this_property": ["r²SCAN single point (28 atoms, 36 k-points, spin-polarised): 1.7 min on 4 vCPUs (Intel Xeon).", "r²SCAN single point (28 atoms, 120 k-points, spin-polarised): 56 s on 16 vCPUs (Intel Xeon).", "r²SCAN single point with electric field gradients (28 atoms, 120 k-points, spin-polarised, 800 eV cutoff): 2.6 min on 16 vCPUs (Intel Xeon).", "Together these used 64 vCPU-minutes."]}}